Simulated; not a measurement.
{"formula": "Cs2GaH3P4O14", "space_group": "P2_1/c", "property": "band gap under pressure", "method": {"name": "r²SCAN, from cells of slightly less and more volume with the shape and atoms relaxed, at 0 K", "program": "dft", "known_error": "In our tests of r²SCAN on nine mostly stiff crystals without moments, the gap's dE/d ln V was on average 1.0 eV from the measured one and its dE/dP 7 meV per GPa, though a soft crystal's error per GPa can be many times that."}, "notes": ["The remaining notes are on the crystal's structure and ground state.", "The gap in r²SCAN is typically 20 to 30% too narrow, by our tests."], "values": {"gap_slope_with_pressure_meV_per_GPa": 155, "gap_slope_with_log_volume_eV": -4.48, "least_direct_gap_slope_with_log_volume_eV": -4.48, "hydrostatic_bulk_modulus_GPa": 28.9}, "structure": {"cell": {"a": 5.089, "b": 7.975, "c": 17, "beta": 100.11}, "sites": [["Cs", "4e", 0.0208, 0.0938, 0.6357], ["Ga", "2a", 0, 0, 0], ["H", "2d", 0.5, 0, 0.5], ["H", "4e", 0.3443, 0.6866, 0.232], ["P", "4e", 0.3363, 0.5672, 0.6746], ["P", "4e", 0.4683, 0.224, 0.958], ["O", "4e", 0.1254, 0.0212, 0.1159], ["O", "4e", 0.2085, 0.7275, 0.7064], ["O", "4e", 0.2, 0.2055, 0.9841], ["O", "4e", 0.3033, 0.6409, 0.4864], ["O", "4e", 0.4381, 0.1395, 0.8714], ["O", "4e", 0.4738, 0.5899, 0.0545], ["O", "4e", 0.4725, 0.0373, 0.2424]], "relaxed_in": "r²SCAN", "starting_structure": "a calculated one from the Materials Project"}, "ground_state": {"method": "r²SCAN", "program": "dft", "energy_above_hull_meV_per_atom": 0, "band_gap_eV": 5.93, "magnetic_order": "none"}, "notes_on_the_results": {"notes": ["With 2% less and more volume (steps of 0.02 in ln V), and the shape and atoms relaxed, the pressure changes by +0.62 and −0.53 GPa, which is a bulk modulus of 28.9 GPa. Each 1% of volume changes a by 0.24%, b by 0.21% and c by 0.58%, and the angles too.", "The r²SCAN gap changes by +88 meV when squeezed and by −91 meV when stretched, so dE/d ln V is −4.48 eV and dE/dP is 155.2 meV per GPa.", "The gap stays direct, so the least direct gap has nearly the same slope."]}, "run_times": {"this_property": ["r²SCAN relaxation in a fixed cell, 9 runs (48 atoms, 64 k-points): from 28 s (4 steps) to 78 s (7 steps) on 16 vCPUs (AMD EPYC), summing to 7.5 min.", "r²SCAN single point with band energies, 3 runs (48 atoms, 16 k-points, bands at 42 k-points): 17 to 25 s each on 16 vCPUs (AMD EPYC), summing to 66 s.", "Together these used 2.3 vCPU-hours."]}}